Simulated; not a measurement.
{"formula": "Pd3Si", "space_group": "Pnma", "property": "relaxed structure and ground state", "method": {"name": "r²SCAN+D4", "program": "dft", "in_general": "The crystal is relaxed with density functional theory in a plane-wave PAW code, using r²SCAN+D4, with spin. That is r²SCAN, a meta-GGA functional, with the D4 correction for dispersion forces. DFT starts from a learned potential's guess (PET-MAD or PET-OMat) where that lies near the starting structure, and from the starting structure too where the guess goes far. A few collinear magnetic orders are tried wherever a moment survives, and the relaxation keeps the starting symmetry unless such an order lowers it. All this is at 0 K, for perfectly ordered crystals, without zero-point energy, spin–orbit coupling or a Hubbard U. D4 adds an attraction between pairs of atoms, whose strength goes by their elements, their numbers of neighbours and their estimated charges, and a term for triples. For many elements the pairs' strength can change abruptly with the number of neighbours, which put steps of up to 40 meV per atom in the energies of their measured crystals as we scaled the cells. Such steps turned up with Be, Na, Mg, K, Ca, Cr, Mn, Fe, Co, Ni, Rb, Sr, Tc, Ru, Pd, In, Sn, Cs, Ba, Eu, Re, Os, Tl and Pb, though seldom with some of them. Smaller ones, of up to about 7 meV per atom, also turned up with some of the other elements, most often Mo and W."}, "notes": ["The dispersion term of r²SCAN+D4 can change abruptly with an atom's number of neighbours. As we scaled measured crystals' cells, this put steps of up to 23 meV per atom in the energies of some with Pd. We didn't check this crystal or its elements' references for such a step. One could make its cell and energy wrong."], "structure": {"cell": {"a": 5.802, "b": 7.531, "c": 5.261}, "sites": [["Pd", "4c", 0.0054, 0.25, 0.0966], ["Pd", "8d", 0.1784, 0.052, 0.6762], ["Si", "4c", 0.394, 0.25, 0.9694]], "relaxed_in": "r²SCAN+D4", "starting_structure": "a calculated one from the Materials Project", "before_relaxation": {"space_group": "Pnma", "cell": {"a": 5.823, "b": 7.556, "c": 5.292}, "sites": [["Pd", "4c", 0.0054, 0.25, 0.0965], ["Pd", "8d", 0.1783, 0.0521, 0.6769], ["Si", "4c", 0.394, 0.25, 0.9701]]}}, "values": {"volume_Å3_per_atom": 14.37, "density_g_per_cm3": 10.04, "formation_energy_eV_per_atom": -0.626, "band_gap_eV": 0.0, "magnetic_order": "none"}, "notes_on_the_results": {"notes": ["Relaxed Pd₃Si: space group Pnma, 16 atoms in the primitive cell, 14.37 Å³ per atom, 10.04 g/cm³", "Neighbours: Pd1 has 2 Si at 2.35 and 2.37 Å (122° apart) and 8 Pd at 2.78 to 2.95 Å. Pd2 has 3 Si (1 at 2.35, 1 at 2.48 and 1 at 2.56 Å) and 10 Pd at 2.78 to 3.00 Å. Si has 8 Pd at 2.35 to 2.56 Å. The shortest Si–Si distance is 3.71 Å.", "DFT ends in this structure both from the starting structure and from a learned potential's guess.", "Formation energy: −0.626 eV per atom, from fcc Pd (space group Fm-3m, ferromagnetic in r²SCAN+D4, unlike the real metal; the moments lower it by about 10 meV per atom) and Si (space group Fd-3m).", "Magnetism: no moments. No lower state came from starting with parallel spins.", "Band gap (r²SCAN+D4): none, so it is a metal. Its electrons could fill whole bands, but these overlap the next by at least 0.71 eV. The density of states at the Fermi level, averaged over about 0.1 eV, is 0.20 per eV per atom."]}, "run_times": {"this_calculation": ["r²SCAN+D4 single point, 3 runs (16 atoms): from 15 s (144 k-points, light settings) to 33 s (54 k-points, spin-polarised) on 4 vCPUs (AMD EPYC), summing to 80 s.", "r²SCAN+D4 single point, 3 runs (16 atoms): from 11 s (144 k-points, spin-polarised, light settings) to 19 s (420 k-points) on 16 vCPUs, summing to 42 s.", "r²SCAN+D4 relaxation, 3 runs (16 atoms): from 10 s (72 k-points, 4 steps) to 16 s (180 k-points, 9 steps) on 16 vCPUs, summing to 37 s.", "r²SCAN+D4 single point with band energies (16 atoms, 200 k-points, bands at 180 k-points): 23 s on 16 vCPUs (Intel Xeon).", "Together these used 33 vCPU-minutes."]}}